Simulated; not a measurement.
{"formula": "BaSr2Cd4", "space_group": "Immm", "property": "Bader charges", "method": {"name": "r²SCAN, with Bader's analysis of the density", "program": "our DFT code", "known_error": "In our tests on over 100 crystals, our DFT code's and VASP's mean charges of an element differed by 0.01 e in the median, and by about 0.3 e at most, in perchlorates, where our DFT code's match a calculation with all the electrons."}, "notes": ["Sites are numbered by element in the order of the structure's list, and are given only where an element's atoms differ by 0.05 e or more.", "A Bader charge is not an oxidation state: in a salt it's usually smaller, and in an alloy it also counts how the atoms share the space.", "Our own script averages the atoms' charges, and gives any maximum of the density on a bond between two like atoms of a non-metal or metalloid to those atoms.", "Electrons between the atoms, as in an electride, count as an atom's unless the density has a maximum there."], "structure": {"cell": {"a": 4.413, "b": 5.089, "c": 21.591}, "sites": [["Ba", "2a", 0, 0, 0], ["Sr", "4j", 0.5, 0, 0.3113], ["Cd", "4i", 0, 0, 0.4322], ["Cd", "4j", 0.5, 0, 0.1413]], "relaxed_in": "r²SCAN", "starting_structure": "a calculated one from the Alexandria database"}, "values": {"mean_charges_e": {"Ba": 1.2, "Sr": 1.26, "Cd": -0.93}, "charges_of_unlike_sites_e": {"Cd1": -0.71, "Cd2": -1.15}, "mean_basin_volumes_Å3": {"Ba": 30.7, "Sr": 25.1, "Cd": 40.4}}, "ground_state": {"method": "r²SCAN", "program": "our DFT code", "energy_above_hull_meV_per_atom": 23, "magnetic_order": "none"}, "run_times": {"this_property": ["Our DFT code, r²SCAN single point with Bader charges (7 atoms, 400 k-points): 47 s on 4 vCPUs (Intel Xeon)."]}}